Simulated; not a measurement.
{"formula": "IrIn4S", "space_group": "Imma", "property": "Bader charges", "method": {"name": "r²SCAN, with Bader's analysis of the density", "program": "our DFT code", "known_error": "In our tests on over 100 crystals, our DFT code's and VASP's mean charges of an element differed by 0.01 e in the median, and by about 0.3 e at most, in perchlorates, where our DFT code's match a calculation with all the electrons."}, "notes": ["Sites are numbered by element in the order of the structure's list, and are given only where an element's atoms differ by 0.05 e or more.", "A Bader charge is not an oxidation state: in a salt it's usually smaller, and in an alloy it also counts how the atoms share the space.", "Our own script averages the atoms' charges, and gives any maximum of the density on a bond between two like atoms of a non-metal or metalloid to those atoms.", "Electrons between the atoms, as in an electride, count as an atom's unless the density has a maximum there.", "The values leave out spin–orbit coupling."], "values": {"mean_charges_e": {"Ir": -1.37, "In": 0.62, "S": -1.11}, "charges_of_unlike_sites_e": {"In1": 0.76, "In2": 0.48}, "mean_basin_volumes_Å3": {"Ir": 26.8, "In": 21.8, "S": 24.8}}, "structure": {"cell": {"a": 6.584, "b": 12.634, "c": 6.677}, "sites": [["Ir", "4a", 0, 0, 0], ["In", "8g", 0.25, 0.1046, 0.25], ["In", "8g", 0.25, 0.6322, 0.25], ["S", "4e", 0, 0.25, 0.4132]], "relaxed_in": "r²SCAN", "starting_structure": "a calculated one from the Alexandria database"}, "ground_state": {"method": "r²SCAN", "program": "our DFT code", "energy_above_hull_meV_per_atom": 99, "magnetic_order": "none"}, "run_times": {"this_property": ["Our DFT code, r²SCAN single point with Bader charges (12 atoms, 320 k-points): 12 s on 16 vCPUs (AMD EPYC)."]}}